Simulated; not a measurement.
{"formula": "ScMnPd2", "space_group": "P4/mmm", "property": "Bader charges", "method": {"name": "r²SCAN, with Bader's analysis of the density", "program": "our DFT code", "known_error": "In our tests on over 100 crystals, our DFT code's and VASP's mean charges of an element differed by 0.01 e in the median, and by about 0.3 e at most, in perchlorates, where our DFT code's match a calculation with all the electrons."}, "notes": ["A Bader charge is not an oxidation state: in a salt it's usually smaller, and in an alloy it also counts how the atoms share the space.", "Our own script averages the atoms' charges, and gives any maximum of the density on a bond between two like atoms of a non-metal or metalloid to those atoms.", "Electrons between the atoms, as in an electride, count as an atom's unless the density has a maximum there.", "The remaining notes are on the crystal's structure and ground state.", "r²SCAN can give a metal moments that are too large, or that the real one lacks, and can choose the wrong order."], "structure": {"cell": {"a": 4.27, "c": 3.535}, "sites": [["Sc", "1a", 0, 0, 0], ["Mn", "1c", 0.5, 0.5, 0], ["Pd", "2e", 0, 0.5, 0.5]], "relaxed_in": "r²SCAN", "starting_structure": "a calculated one from the Alexandria database"}, "values": {"mean_charges_e": {"Sc": 1.62, "Mn": 0.64, "Pd": -1.13}, "mean_basin_volumes_Å3": {"Sc": 10.1, "Mn": 12.8, "Pd": 20.8}}, "ground_state": {"method": "r²SCAN", "program": "our DFT code", "energy_above_hull_meV_per_atom": 14, "magnetic_order": "antiferromagnetic"}, "run_times": {"this_property": ["Our DFT code, r²SCAN single point with Bader charges (8 atoms, 1,620 k-points, spin-polarised): 52 s on 16 vCPUs (Intel Xeon)."]}}